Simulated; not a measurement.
{"formula": "YMgAlSe4", "space_group": "Imma", "property": "point defect", "of": {"defect": "Be on Al's site"}, "method": {"name": "HSE06 supercell at one k-point, with the atoms held where r²SCAN+rVV10 left them after a search in PBEsol, and corrected for its size", "program": "VASP 6.6.1, with our DFT code for the band gap and the permittivities, and pydefect 0.10.1 for the correction", "known_error": "Only two deep acceptors' levels were checked, which were 0.06 and 0.13 eV deeper than measured; it binds localised holes less deeply than our study in r²SCAN, by up to 2 eV in the widest gaps."}, "notes": ["Charges from +3 to −1 were calculated, in a supercell of 56 atoms whose images lie 11.1 Å apart. There, at one mean-value k-point, away from Γ, VASP relaxed 16 defect structures with PBEsol, and then, with r²SCAN+rVV10, the best at each charge that the defect held. A relaxation stops, often at its first step in the second functional, once it is predicted to gain under 4 meV more in the first or 8 meV in the second, and that gain is counted. One that runs out of steps may have up to 50 meV left. The size correction (after Kumagai and Oba) uses a static permittivity of 11.8 to 13.5 by axis.", "Only the nearest neighbours are listed, so longer bonds may be left out."], "caution": "Some of these results are doubtful; see the notes after them.", "structure": {"cell": {"a": 7.867, "b": 7.874, "c": 11.121}, "sites": [["Y", "4c", 0.25, 0.25, 0.25], ["Mg", "4a", 0, 0, 0], ["Al", "4e", 0, 0.25, 0.619], ["Se", "8h", 0, 0.0065, 0.7524], ["Se", "8i", 0.2408, 0.25, 0.9963]], "relaxed_in": "r²SCAN+rVV10", "starting_structure": "a calculated one from the Alexandria database"}, "values": {"host_band_gap_eV": 1.4, "stable_charges": null, "transition_levels": [{"charges": "+2/-1", "above_valence_band_eV": null, "below_conduction_band_eV": null}]}, "ground_state": {"method": "r²SCAN+rVV10", "program": "our DFT code", "energy_above_hull_meV_per_atom": 58, "magnetic_order": "none"}, "notes_on_the_results": {"notes": ["VASP then ran HSE06 on five of the defect's structures and on the perfect cell, with the atoms held. Those are the states that were stable in r²SCAN or might become so, and the hybrid hasn't tested any other charge. The valence-band top is the perfect cell's highest level, moved by r²SCAN's step from its k-point to the true top, and the gap of 1.4 eV is HSE06's by our DFT code.", "The study in r²SCAN has these doubts. The closed shell at a charge of +1 came out unstable beside a stable open one, from whose structure it wasn't started. So a lower form or spin of it may have been missed, and its energy and levels aren't settled. The hybrid ran only on its structures, so a level beside a charge of +1 isn't settled here either.", "As the Fermi level rises through the gap, the defect's charge seems to go from +2 to −1. (+2/−1) isn't settled: at a charge of 0, the study in r²SCAN, with self-interaction taken out, traps its hole, and the hybrid binds it less than that study does, and by under 0.6 eV if at all, on a structure from that study. Whatever that state's energy, the charges +1 and −1 cross 0.31 eV above the valence-band top and 1.09 eV below the conduction-band bottom, so the acceptor level is at least that deep. The charge of +2 may not be stable at all, since the state at a charge of 0 may lie lower.", "Counting from the valence-band top, the study from r²SCAN+rVV10's energies, in the same gap, has (+2/0) at 0.18 eV; (0/−1) at 0.35 eV. That study's energy at a charge of 0 isn't plain r²SCAN's, whose self-interaction tends to spread a carrier. The trapped hole's energy is taken from its orbital, as calculated in the same structure without that carrier. Not all of that study's levels are settled.", "At a charge of −1, it has 4 Se at 2.33 Å, where Al had 4 Se at 2.42 Å. At a charge of +2, with one unpaired electron and 85% of the atoms' spin on two Se, it has 4 Se at 2.16 to 2.28 Å, where Al had 4 Se at 2.42 Å, and lies 0.7 Å off the site, and 2 Se atoms have moved 0.9 Å towards the defect's site, and two Se have formed a bond of 2.30 Å.", "With self-interaction taken out, the study in r²SCAN traps a hole 0.35 eV from the valence-band top, at a charge of 0. Methods can differ by half an eV or more on such a carrier, even on one structure.", "These further numbers aren't settled. A state at a charge of 0 isn't counted, since a carrier is bound less than in r²SCAN with its self-interaction taken out. If it is counted, then by HSE06's own states, at +3, +2, +1, 0 and −1, the metastable (0/−1) lies 0.13 eV above the valence-band top, and (+2/−1) lies 0.31 eV above the valence-band top.", "The remaining notes are on the crystal's structure and ground state.", "At its size, the gap in r²SCAN+rVV10 is typically 20 to 40% too narrow, by our tests, and can be under half the real one."]}, "run_times": {"this_property": ["Our DFT code, r²SCAN single point, 2 runs (14 atoms): 8 s (3×3×3 k-mesh) and 18 s (5×5×5 k-mesh) on 4 vCPUs (AMD EPYC).", "Our DFT code, r²SCAN single point with band energies (14 atoms, 3×3×3 k-mesh, bands at 47 k-points): 10 s on 16 vCPUs (AMD EPYC).", "Our DFT code, r²SCAN single point with band energies, 2 runs (14 atoms): 11 s (3×3×3 k-mesh, bands at 5 k-points) and 13 s (4×4×4 k-mesh, bands at 4 k-points) on 4 vCPUs.", "Our DFT code, HSE06 single point (14 atoms, 48 k-points): 2.2 min on 16 vCPUs (Intel Xeon).", "Our DFT code, r²SCAN DFPT Γ-point phonons, permittivity and Born charges with their ground state (14 atoms, 72 k-points, further k-points of its own for the field's response): 60 s on 16 vCPUs (AMD EPYC).", "pydefect, finite-size charge corrections, 29 runs: 2 to 3 s each on 4 vCPUs, summing to 61 s.", "Its runs, timed or not, include those on the perfect crystal, and the semilocal search for the defect's structures."]}}